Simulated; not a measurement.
{"subject": "Diffusion of Al along the Σ11 (332)[1-10] symmetric tilt boundary of Mo (bcc)", "series": ["Solutes and the host's own atoms diffusing along the Σ11 (332)[1-10] symmetric tilt boundary of Mo (bcc), in which the moving element changes", "Diffusion of Al along grain boundaries of Mo (bcc), in which the boundary changes", "Diffusion of Al along the Σ11 (332)[1-10] symmetric tilt boundary of metals, in which the host changes"], "method": "Plane-wave PAW r²SCAN, at a cutoff of 450 eV, with no spin–orbit coupling, zero-point energy, tunnelling or entropy. The periodic cell has 152 sites and one defect, 10.3 Å from its images. Its size is fixed, as are the atoms at its second boundary, 13.0 Å away. The perfect crystal's cell has 128 sites, and meshes that are about as dense. A learned potential proposed the defect's forms and the hops between them, some of several atoms at once, within about 4.5 Å of the boundary. An optimiser of ours then relaxed on r²SCAN's forces the forms that might be lowest, and the forms and saddles of the lowest routes, aiming at 0.03 eV/Å, on 4 k-points and with a Gaussian smearing of 0.25 eV. Those runs had no spin. For some lesser hop it found only a path that stays under the route's top, and no saddle. Hops in which atoms pass from site to site in a ring round the cell were left out. Each relaxed hop was traced from end to end, in steps that move no atom by more than about 1 Å, so a short one may have no points but its ends and its top. No frequencies were calculated. Each energy is a single point on 24 k-points, with a search for lower electronic states, extrapolated from a smearing of 0.15 eV. There the program solves a few k-points and interpolates to the rest, and the search's trials take a coarser mesh. The other methods are such single points on r²SCAN's deciding structures, on 24 k-points, scaled to their own volume of Mo: PBEsol (300 eV, lengths × 0.9932) and RPBE (300 eV, lengths × 1.008). Lengths, charges and moments are r²SCAN's. A route is a chain of hops that carries Al on without end, at least partly along the named direction, and its migration barrier is its highest point over that defect's lowest form. A guest and its vacancy or extra atom travel together, within about half the cell's width, so routes on which they part are left out. Each activation energy counts from the lowest state in its own cell, so where the boundary binds the mover it can have a higher one than the crystal and still carry more. An activation energy adds the cost of forming that defect from the lowest state of Al in the same cell, with the host's atoms taken from or given to the perfect crystal.", "known_errors": "In random cases without a gap, a second search, twice as hard and on another potential, changed the easiest direction's value by 0.03 eV on average (2% of the mean value), and by over 0.1 eV in 4 of 32, and the other direction's by 0.02 eV on average (1% of the mean value), and by over 0.1 eV in 3 of 32. In tests, mostly of metals' grain boundaries, a new search in a cell of about twice the area changed the easiest direction's value by 0.15 eV on average (8% of the mean value), and by over 0.1 eV in 7 of 12, and the other direction's by 0.13 eV on average (6% of the mean value), and by over 0.1 eV in 3 of 11. One ordered boundary or interface at 0 K isn't a real one, which is more disordered and has many routes.", "lab_check": "This sort missed its lab check, of activation energies in metals. Differences between guests in one metal were off by 0.41 eV, or 148% of their measured size. Differences between metals' self-diffusion were off by 0.50 eV, or 54% of their measured size. Most guests' measurements are of the triple product, which includes segregation, and were compared with the route's top over the guest in the perfect crystal. The median of three of our higher-energy boundaries stood for a polycrystal. Each was taken in its easiest direction, though a real polycrystal needs the harder ones too.", "clean_boundary": {"method": "r²SCAN", "crystal": "bcc", "sigma": 11, "disorientation_deg": 50.48, "energy_J_m2": 1.934, "excess_volume_A": 0.22, "work_of_separation_J_m2": 4.58, "roomiest_hole_radius_A": 2.0, "roomiest_hole_radius_in_the_bulk_A": 1.76, "repeat_in_coincidence_cells": 1, "found_by": "A search of 5,443 trials on interatomic potentials, ranked by the learned PET-MAD, varied the grains' slide, the boundary's number of atoms and its repeat, at the crystal's composition. r²SCAN relaxed the lowest candidates, and this is the lowest of those that ended soundly, or the simplest that ties with it. Another form lies within 3% of its energy."}, "in_the_perfect_crystal": [{"defect": "Al on a site", "searched": {"PET-MAD": {"starts": 5, "forms": 1}, "r²SCAN": {"forms": 1}}, "forms": [{"form": "A", "Al": {"neighbours_A": {"Mo": [2.76, 2.76, 2.76, 2.76, 2.76, 2.76, 2.76, 2.76, 3.11, 3.11, 3.11, 3.11, 3.11, 3.11]}, "next_atom_beyond_those_A": 4.46, "Voronoi_volume_A3": 15.9, "from_the_nearest_Mo_site_A": 0.0, "Bader_charge_e": 1.03}, "over_the_lowest_form_eV": {"r²SCAN": 0.0}}], "lowest_form_over_the_lowest_state_of_Al_here_eV": {"r²SCAN": 0.0, "PBEsol": 0.0, "RPBE": 0.0}}, {"defect": "Al in place of Mo, with one Mo vacancy", "searched": {"PET-MAD": {"starts": 25, "forms": 7, "paths": 24}, "r²SCAN": {"forms": 8, "paths": 5, "further_tops_looked_at": 4}}, "forms": [{"form": "A", "Al": {"neighbours_A": {"Mo": [2.73, 2.73, 2.73, 2.78, 2.78, 2.78, 2.86, 3.03, 3.03, 3.03, 3.18, 3.18, 3.18]}, "next_atom_beyond_those_A": 4.33, "Voronoi_volume_A3": 17.6, "from_the_nearest_Mo_site_A": 0.13, "Bader_charge_e": 0.94}, "emptiest_Mo_site_before_it_was_emptied": {"neighbours_A": {"Mo": [2.73, 2.73, 2.73, 2.73, 2.73, 2.73, 2.73, 2.73, 3.15, 3.15, 3.15, 3.15, 3.15, 3.15]}, "next_atom_beyond_those_A": 4.46, "Voronoi_volume_A3": 15.6}, "nearest_atom_to_that_site_now_A": 2.6, "Al_to_that_A": 2.6, "over_the_lowest_form_eV": {"r²SCAN": 0.0}}, {"form": "B", "Al": {"neighbours_A": {"Mo": [2.76, 2.76, 2.76, 2.76, 2.76, 2.76, 2.76, 2.77, 3.11, 3.11, 3.11, 3.11, 3.11, 3.11]}, "next_atom_beyond_those_A": 4.46, "Voronoi_volume_A3": 15.9, "from_the_nearest_Mo_site_A": 0.01, "Bader_charge_e": 1.02}, "emptiest_Mo_site_before_it_was_emptied": {"neighbours_A": {"Mo": [2.73, 2.73, 2.73, 2.73, 2.73, 2.73, 2.73, 2.73, 3.15, 3.15, 3.15, 3.15, 3.15, 3.15]}, "next_atom_beyond_those_A": 4.46, "Voronoi_volume_A3": 15.6}, "nearest_atom_to_that_site_now_A": 2.7, "Al_to_that_A": 5.22, "over_the_lowest_form_eV": {"r²SCAN": 0.08}}, {"form": "C", "Al": {"neighbours_A": {"Mo": [2.75, 2.76, 2.76, 2.76, 2.76, 2.76, 2.76, 2.76, 3.1, 3.1, 3.1, 3.1, 3.11]}, "next_atom_beyond_those_A": 4.44, "Voronoi_volume_A3": 16.2, "from_the_nearest_Mo_site_A": 0.0, "Bader_charge_e": 0.92}, "emptiest_Mo_site_before_it_was_emptied": {"neighbours_A": {"Mo": [2.73, 2.73, 2.73, 2.73, 2.73, 2.73, 2.73, 2.73, 3.15, 3.15, 3.15, 3.15, 3.15, 3.15]}, "next_atom_beyond_those_A": 4.46, "Voronoi_volume_A3": 15.6}, "nearest_atom_to_that_site_now_A": 2.71, "Al_to_that_A": 3.15, "over_the_lowest_form_eV": {"r²SCAN": 0.32}}], "lowest_form_over_the_lowest_state_of_Al_here_eV": {"r²SCAN": 2.97, "PBEsol": 2.89, "RPBE": 2.67}, "main_hops": [{"hop": 1, "between_forms": ["A", "A"], "atoms_that_move_A": [["Al", 2.47]], "Al_at_the_top": {"neighbours_A": {"Mo": [2.66, 2.66, 2.66, 2.66, 2.66, 2.66]}, "next_atom_beyond_those_A": 3.39, "Voronoi_volume_A3": 19.4, "Bader_charge_e": 1.1}, "top_over_its_two_ends_eV": {"r²SCAN": [0.77, 0.77]}, "top_over_the_lowest_form_eV": {"r²SCAN": 0.77}}, {"hop": 2, "between_forms": ["A", "C"], "atoms_that_move_A": [["Mo", 2.68]], "Mo_at_the_top": {"neighbours_A": {"Mo": [2.64, 2.65, 2.66, 2.69, 2.69], "Al": [2.7]}, "next_atom_beyond_those_A": 3.28, "Voronoi_volume_A3": 19.2, "Bader_charge_e": -0.08}, "top_over_its_two_ends_eV": {"r²SCAN": [1.48, 1.16]}, "top_over_the_lowest_form_eV": {"r²SCAN": 1.48}}], "lowest_route_in_any_direction": {"hops_in_a_repeat": 5, "repeat_A": 2.74, "highest_hop": 2, "migration_barrier_eV": {"r²SCAN": 1.48, "PBEsol": 1.38, "RPBE": 1.31}}}, {"defect": "Al as an interstitial, or on a site beside an interstitial Mo atom", "not_calculated": "The learned potential put this defect's forms, and any routes that it found, over 1 eV above another's."}], "at_the_boundary": [{"defect": "Al on a site", "searched": {"PET-MAD": {"starts": 23, "forms": 8}, "r²SCAN": {"forms": 2}}, "forms": [{"form": "A", "Al": {"height_A": 0.65, "neighbours_A": {"Mo": [2.55, 2.59, 2.67, 2.73, 2.73, 2.82, 2.93, 2.93, 2.95, 2.95, 2.95, 3.13]}, "next_atom_beyond_those_A": 4.2, "Voronoi_volume_A3": 15.6, "from_the_nearest_Mo_site_A": 0.07, "Bader_charge_e": 1.03}, "over_the_lowest_form_eV": {"r²SCAN": 0.0}}], "lowest_form_over_the_lowest_state_of_Al_here_eV": {"r²SCAN": 0.0, "PBEsol": 0.0, "RPBE": 0.0}}, {"defect": "Al in place of Mo, with one Mo vacancy", "searched": {"PET-MAD": {"starts": 188, "forms": 190, "paths": 715}, "r²SCAN": {"forms": 28, "paths": 19, "further_tops_looked_at": 48}}, "forms": [{"form": "A", "Al": {"height_A": 0.66, "neighbours_A": {"Mo": [2.52, 2.55, 2.61, 2.71, 2.72, 2.74, 2.9, 2.9, 2.9, 2.9, 3.08]}, "next_atom_beyond_those_A": 4.17, "Voronoi_volume_A3": 15.4, "from_the_nearest_Mo_site_A": 0.15, "Bader_charge_e": 1.08}, "emptiest_Mo_site_before_it_was_emptied": {"height_A": 0.65, "neighbours_A": {"Mo": [2.53, 2.55, 2.66, 2.66, 2.66, 2.92, 2.92, 3.0, 3.0, 3.01, 3.01, 3.11]}, "next_atom_beyond_those_A": 4.18, "Voronoi_volume_A3": 15.6}, "nearest_atom_to_that_site_now_A": 2.24, "Al_to_that_A": 3.06, "over_the_lowest_form_eV": {"r²SCAN": 0.0}}, {"form": "B", "Al": {"height_A": 0.65, "neighbours_A": {"Mo": [2.54, 2.57, 2.68, 2.74, 2.74, 2.78, 2.9, 2.93, 2.93, 2.96, 2.96, 3.17]}, "next_atom_beyond_those_A": 4.19, "Voronoi_volume_A3": 15.6, "from_the_nearest_Mo_site_A": 0.06, "Bader_charge_e": 1.06}, "emptiest_Mo_site_before_it_was_emptied": {"height_A": 0.65, "neighbours_A": {"Mo": [2.53, 2.55, 2.66, 2.66, 2.66, 2.92, 2.92, 3.0, 3.0, 3.01, 3.01, 3.11]}, "next_atom_beyond_those_A": 4.18, "Voronoi_volume_A3": 15.6}, "nearest_atom_to_that_site_now_A": 2.3, "Al_to_that_A": 5.17, "over_the_lowest_form_eV": {"r²SCAN": 0.1}}, {"form": "C", "Al": {"height_A": 0.68, "neighbours_A": {"Mo": [2.52, 2.54, 2.64, 2.67, 2.72, 2.72, 2.88, 2.89, 2.91, 2.91, 2.99]}, "next_atom_beyond_those_A": 4.16, "Voronoi_volume_A3": 15.2, "from_the_nearest_Mo_site_A": 0.19, "Bader_charge_e": 1.08}, "emptiest_Mo_site_before_it_was_emptied": {"height_A": 1.87, "neighbours_A": {"Mo": [2.53, 2.66, 2.67, 2.68, 2.71, 2.71, 2.81, 2.81, 3.09, 3.09, 3.11, 3.15]}, "next_atom_beyond_those_A": 3.78, "Voronoi_volume_A3": 15.5}, "nearest_atom_to_that_site_now_A": 2.07, "Al_to_that_A": 3.27, "over_the_lowest_form_eV": {"r²SCAN": 0.11}}, {"form": "D", "Al": {"height_A": 0.71, "neighbours_A": {"Mo": [2.53, 2.56, 2.65, 2.71, 2.71, 2.81, 2.81, 2.89, 2.9, 3.06, 3.12]}, "next_atom_beyond_those_A": 4.12, "Voronoi_volume_A3": 15.8, "from_the_nearest_Mo_site_A": 0.15, "Bader_charge_e": 0.91}, "emptiest_Mo_site_before_it_was_emptied": {"height_A": 1.87, "neighbours_A": {"Mo": [2.53, 2.66, 2.67, 2.68, 2.71, 2.71, 2.81, 2.81, 3.09, 3.09, 3.11, 3.15]}, "next_atom_beyond_those_A": 3.78, "Voronoi_volume_A3": 15.5}, "nearest_atom_to_that_site_now_A": 2.2, "Al_to_that_A": 2.51, "over_the_lowest_form_eV": {"r²SCAN": 0.24}}, {"form": "E", "Al": {"height_A": 2.0, "neighbours_A": {"Mo": [2.52, 2.58, 2.6, 2.7, 2.7, 2.89, 2.9, 2.9, 2.91, 2.91, 3.1]}, "next_atom_beyond_those_A": 4.03, "Voronoi_volume_A3": 15.9, "from_the_nearest_Mo_site_A": 0.28, "Bader_charge_e": 1.05}, "emptiest_Mo_site_before_it_was_emptied": {"height_A": 0.65, "neighbours_A": {"Mo": [2.53, 2.55, 2.66, 2.66, 2.66, 2.92, 2.92, 3.0, 3.0, 3.01, 3.01, 3.11]}, "next_atom_beyond_those_A": 4.18, "Voronoi_volume_A3": 15.6}, "nearest_atom_to_that_site_now_A": 2.34, "Al_to_that_A": 2.93, "over_the_lowest_form_eV": {"r²SCAN": 0.24}}, {"form": "F", "Al": {"height_A": 0.75, "neighbours_A": {"Mo": [2.74, 2.8, 2.8, 2.86, 2.96, 3.0, 3.06, 3.1, 3.12, 3.13, 3.19, 3.35, 3.42]}, "next_atom_beyond_those_A": 3.5, "Voronoi_volume_A3": 19.5, "from_the_nearest_Mo_site_A": 0.26, "Bader_charge_e": 0.78}, "emptiest_Mo_site_before_it_was_emptied": {"height_A": 0.65, "neighbours_A": {"Mo": [2.53, 2.55, 2.66, 2.66, 2.66, 2.92, 2.92, 3.0, 3.0, 3.01, 3.01, 3.11]}, "next_atom_beyond_those_A": 4.18, "Voronoi_volume_A3": 15.6}, "nearest_atom_to_that_site_now_A": 2.32, "Al_to_that_A": 2.51, "over_the_lowest_form_eV": {"r²SCAN": 0.29}}, {"form": "G", "Al": {"height_A": 0.94, "neighbours_A": {"Mo": [2.71, 2.74, 2.77, 2.77, 2.84, 2.86, 2.87, 2.93, 3.07, 3.1, 3.24, 3.24, 3.27]}, "next_atom_beyond_those_A": 3.93, "Voronoi_volume_A3": 17.6, "from_the_nearest_Mo_site_A": 0.2, "Bader_charge_e": 0.87}, "emptiest_Mo_site_before_it_was_emptied": {"height_A": 0.65, "neighbours_A": {"Mo": [2.53, 2.55, 2.66, 2.66, 2.66, 2.92, 2.92, 3.0, 3.0, 3.01, 3.01, 3.11]}, "next_atom_beyond_those_A": 4.18, "Voronoi_volume_A3": 15.6}, "nearest_atom_to_that_site_now_A": 2.36, "Al_to_that_A": 2.93, "over_the_lowest_form_eV": {"r²SCAN": 0.54}}, {"form": "H", "Al": {"height_A": 0.39, "neighbours_A": {"Mo": [2.74, 2.75, 2.75, 2.76, 2.76, 2.77, 2.84, 2.84, 3.06, 3.06, 3.17]}, "next_atom_beyond_those_A": 3.97, "Voronoi_volume_A3": 17.9, "from_the_nearest_Mo_site_A": 0.27, "Bader_charge_e": 0.73}, "emptiest_Mo_site_before_it_was_emptied": {"height_A": 1.87, "neighbours_A": {"Mo": [2.53, 2.66, 2.67, 2.68, 2.71, 2.71, 2.81, 2.81, 3.09, 3.09, 3.11, 3.15]}, "next_atom_beyond_those_A": 3.78, "Voronoi_volume_A3": 15.5}, "nearest_atom_to_that_site_now_A": 2.28, "Al_to_that_A": 2.28, "over_the_lowest_form_eV": {"r²SCAN": 0.55}}, {"form": "I", "Al": {"height_A": 0.66, "neighbours_A": {"Mo": [2.56, 2.59, 2.76, 2.82, 2.83, 2.87, 2.9, 2.94, 3.03, 3.16, 3.18]}, "next_atom_beyond_those_A": 4.01, "Voronoi_volume_A3": 18.7, "from_the_nearest_Mo_site_A": 0.28, "Bader_charge_e": 0.92}, "emptiest_Mo_site_before_it_was_emptied": {"height_A": 0.96, "neighbours_A": {"Mo": [2.66, 2.66, 2.78, 2.81, 2.81, 2.87, 3.0, 3.0, 3.24, 3.24, 3.25, 3.25, 3.25, 3.43]}, "next_atom_beyond_those_A": 3.78, "Voronoi_volume_A3": 17.8}, "nearest_atom_to_that_site_now_A": 2.39, "Al_to_that_A": 2.39, "over_the_lowest_form_eV": {"r²SCAN": 0.93}}, {"form": "J", "Al": {"height_A": 1.06, "neighbours_A": {"Mo": [2.73, 2.73, 2.77, 2.77, 2.79, 2.8, 2.85, 2.85, 3.06, 3.14, 3.18, 3.18, 3.43]}, "next_atom_beyond_those_A": 4.04, "Voronoi_volume_A3": 17.4, "from_the_nearest_Mo_site_A": 0.21, "Bader_charge_e": 0.89}, "emptiest_Mo_site_before_it_was_emptied": {"height_A": 0.96, "neighbours_A": {"Mo": [2.66, 2.66, 2.78, 2.81, 2.81, 2.87, 3.0, 3.0, 3.24, 3.24, 3.25, 3.25, 3.25, 3.43]}, "next_atom_beyond_those_A": 3.78, "Voronoi_volume_A3": 17.8}, "nearest_atom_to_that_site_now_A": 2.43, "Al_to_that_A": 3.16, "over_the_lowest_form_eV": {"r²SCAN": 1.19}}, {"form": "K", "Al": {"height_A": 0.44, "neighbours_A": {"Mo": [2.67, 2.68, 2.73, 2.79, 2.79, 2.79, 2.79, 2.83, 3.01, 3.03, 3.03, 3.17]}, "next_atom_beyond_those_A": 3.89, "Voronoi_volume_A3": 16.3, "from_the_nearest_Mo_site_A": 0.21, "Bader_charge_e": 0.83}, "emptiest_Mo_site_before_it_was_emptied": {"height_A": 3.15, "neighbours_A": {"Mo": [2.55, 2.68, 2.71, 2.71, 2.71, 2.74, 2.74, 2.74, 3.14, 3.14, 3.14, 3.15, 3.25, 3.25]}, "next_atom_beyond_those_A": 4.34, "Voronoi_volume_A3": 15.3}, "nearest_atom_to_that_site_now_A": 1.63, "Al_to_that_A": 4.15, "host_atoms_well_off_their_sites": 1, "over_the_lowest_form_eV": {"r²SCAN": 1.37}}], "lowest_form_over_the_lowest_state_of_Al_here_eV": {"r²SCAN": 1.54, "PBEsol": 1.59, "RPBE": 1.47}, "main_hops": [{"hop": 1, "between_forms": ["F", "I"], "atoms_that_move_A": [["Al", 2.25]], "Al_at_the_top": {"height_A": 0.67, "neighbours_A": {"Mo": [2.63, 2.63, 2.69, 2.74, 2.75, 2.87, 3.05, 3.13]}, "next_atom_beyond_those_A": 3.4, "Voronoi_volume_A3": 20.0, "Bader_charge_e": 0.88}, "top_over_its_two_ends_eV": {"r²SCAN": [0.71, 0.07]}, "top_over_the_lowest_form_eV": {"r²SCAN": 1.0}}, {"hop": 2, "between_forms": ["E", "D"], "atoms_that_move_A": [["Al", 2.78]], "Al_at_the_top": {"height_A": 1.3, "neighbours_A": {"Mo": [2.49, 2.61, 2.61, 2.66]}, "next_atom_beyond_those_A": 3.07, "Voronoi_volume_A3": 18.8, "Bader_charge_e": 1.2}, "top_over_its_two_ends_eV": {"r²SCAN": [1.0, 1.01]}, "top_over_the_lowest_form_eV": {"r²SCAN": 1.24}}, {"hop": 3, "between_forms": ["H", "K"], "atoms_that_move_A": [["Mo", 1.56]], "Mo_at_the_top": {"height_A": 2.68, "neighbours_A": {"Mo": [2.43, 2.59, 2.59, 2.71]}, "next_atom_beyond_those_A": 3.09, "Voronoi_volume_A3": 18.8, "Bader_charge_e": 0.11}, "top_over_its_two_ends_eV": {"r²SCAN": [1.01, 0.19]}, "top_over_the_lowest_form_eV": {"r²SCAN": 1.56}}, {"hop": 4, "between_forms": ["G", "J"], "atoms_that_move_A": [["Mo", 2.39]], "Mo_at_the_top": {"height_A": 0.66, "neighbours_A": {"Mo": [2.6, 2.68, 2.71, 2.8, 2.89, 3.04, 3.3], "Al": [2.69]}, "next_atom_beyond_those_A": 3.33, "Voronoi_volume_A3": 20.1, "Bader_charge_e": -0.09}, "top_over_its_two_ends_eV": {"r²SCAN": [1.1, 0.45]}, "top_over_the_lowest_form_eV": {"r²SCAN": 1.64}}, {"hop": 5, "between_forms": ["one that isn't listed", "one that isn't listed"], "atoms_that_move_A": [["Mo", 2.53]], "Mo_at_the_top": {"height_A": 2.0, "neighbours_A": {"Mo": [2.54, 2.67, 2.68, 2.7, 2.74, 3.0, 3.06, 3.19]}, "next_atom_beyond_those_A": 3.33, "Voronoi_volume_A3": 19.7, "Bader_charge_e": 0.04}, "top_over_the_lowest_form_eV": {"r²SCAN": 1.67}}], "lowest_route_along_[1-10]": {"hops_in_a_repeat": 16, "repeat_A": {"[1-10]": 4.46, "[11-3]": 0.0}, "highest_hop": 5, "migration_barrier_eV": {"r²SCAN": 1.67, "PBEsol": 1.63, "RPBE": 1.51}}, "lowest_route_along_[11-3]": {"hops_in_a_repeat": 16, "repeat_A": {"[1-10]": 0.0, "[11-3]": 5.23}, "highest_hop": 3, "migration_barrier_eV": {"r²SCAN": 1.56, "PBEsol": 1.34, "RPBE": 1.31}}}, {"defect": "Al as an interstitial, or on a site beside an interstitial Mo atom", "searched": {"PET-MAD": {"starts": 141, "forms": 97, "paths": 1627}, "r²SCAN": {"forms": 19, "paths": 8, "further_tops_looked_at": 55}}, "forms": [{"form": "A", "Al": {"height_A": 0.8, "neighbours_A": {"Mo": [2.33, 2.38, 2.49, 2.66, 2.67, 2.71, 2.71, 2.75, 2.76]}, "next_atom_beyond_those_A": 3.11, "Voronoi_volume_A3": 13.7, "from_the_nearest_Mo_site_A": 1.84, "Bader_charge_e": 1.34}, "over_the_lowest_form_eV": {"r²SCAN": 0.0}}, {"form": "B", "Al": {"height_A": 0.75, "neighbours_A": {"Mo": [2.33, 2.37, 2.51, 2.67, 2.67, 2.72, 2.72, 2.74, 2.75]}, "next_atom_beyond_those_A": 3.15, "Voronoi_volume_A3": 13.8, "from_the_nearest_Mo_site_A": 1.78, "Bader_charge_e": 1.33}, "over_the_lowest_form_eV": {"r²SCAN": 0.01}}, {"form": "C", "Al": {"height_A": 0.77, "neighbours_A": {"Mo": [2.33, 2.38, 2.5, 2.67, 2.67, 2.7, 2.7, 2.75, 2.75]}, "next_atom_beyond_those_A": 3.15, "Voronoi_volume_A3": 13.7, "from_the_nearest_Mo_site_A": 1.81, "Bader_charge_e": 1.36}, "over_the_lowest_form_eV": {"r²SCAN": 0.03}}, {"form": "D", "Al": {"height_A": 0.6, "neighbours_A": {"Mo": [2.33, 2.37, 2.51, 2.7, 2.7, 2.7, 2.7, 2.72, 2.72]}, "next_atom_beyond_those_A": 3.11, "Voronoi_volume_A3": 13.7, "from_the_nearest_Mo_site_A": 1.64, "Bader_charge_e": 1.32}, "over_the_lowest_form_eV": {"r²SCAN": 0.06}}, {"form": "E", "Al": {"height_A": 1.92, "neighbours_A": {"Mo": [2.29, 2.34, 2.5, 2.68, 2.68, 2.73, 2.74, 2.79, 2.79]}, "next_atom_beyond_those_A": 3.03, "Voronoi_volume_A3": 13.8, "from_the_nearest_Mo_site_A": 0.97, "Bader_charge_e": 1.33}, "Mo_atom_farthest_off_a_site": {"height_A": 0.36, "neighbours_A": {"Al": [2.29], "Mo": [2.36, 2.63, 2.63, 2.73, 2.81, 2.82, 2.85, 2.99, 2.99]}, "next_atom_beyond_those_A": 3.43, "Voronoi_volume_A3": 14.8, "from_the_nearest_Mo_site_A": 1.32}, "Al_to_that_A": 2.29, "host_atoms_well_off_their_sites": 1, "over_the_lowest_form_eV": {"r²SCAN": 0.75}}, {"form": "F", "Al": {"height_A": 1.43, "neighbours_A": {"Mo": [2.46, 2.53, 2.64, 2.64, 2.8, 2.83, 2.92, 2.93, 3.07, 3.08, 3.09, 3.09]}, "next_atom_beyond_those_A": 3.25, "Voronoi_volume_A3": 15.6, "from_the_nearest_Mo_site_A": 0.59, "Bader_charge_e": 1.23}, "Mo_atom_farthest_off_a_site": {"height_A": 0.72, "neighbours_A": {"Mo": [2.37, 2.42, 2.66, 2.67, 2.68, 2.68, 2.93, 2.93], "Al": [2.46]}, "next_atom_beyond_those_A": 3.28, "Voronoi_volume_A3": 14.2, "from_the_nearest_Mo_site_A": 1.77}, "Al_to_that_A": 2.46, "host_atoms_well_off_their_sites": 1, "over_the_lowest_form_eV": {"r²SCAN": 0.92}}, {"form": "G", "Al": {"height_A": 0.67, "neighbours_A": {"Mo": [2.62, 2.63, 2.67, 2.74, 2.76, 2.78, 2.86, 2.92, 2.92, 2.97, 3.07, 3.21]}, "next_atom_beyond_those_A": 3.44, "Voronoi_volume_A3": 15.9, "from_the_nearest_Mo_site_A": 0.09, "Bader_charge_e": 1.02}, "Mo_atom_farthest_off_a_site": {"height_A": 0.48, "neighbours_A": {"Mo": [2.27, 2.38, 2.55, 2.65, 2.75, 2.76, 2.85, 2.89], "Al": [2.74]}, "next_atom_beyond_those_A": 3.06, "Voronoi_volume_A3": 14.1, "from_the_nearest_Mo_site_A": 1.49}, "Al_to_that_A": 2.74, "host_atoms_well_off_their_sites": 1, "over_the_lowest_form_eV": {"r²SCAN": 0.96}}, {"form": "H", "Al": {"height_A": 0.61, "neighbours_A": {"Mo": [2.72, 2.72, 2.8, 2.8, 2.88, 2.88, 3.06, 3.14, 3.16, 3.19, 3.25, 3.27, 3.3]}, "next_atom_beyond_those_A": 3.58, "Voronoi_volume_A3": 18.4, "from_the_nearest_Mo_site_A": 0.37, "Bader_charge_e": 0.85}, "Mo_atom_farthest_off_a_site": {"height_A": 0.86, "neighbours_A": {"Mo": [2.28, 2.37, 2.57, 2.69, 2.69, 2.7, 2.7, 2.9, 2.9]}, "next_atom_beyond_those_A": 3.16, "Voronoi_volume_A3": 14.1, "from_the_nearest_Mo_site_A": 1.73}, "Al_to_that_A": 3.16, "host_atoms_well_off_their_sites": 1, "over_the_lowest_form_eV": {"r²SCAN": 1.07}}], "lowest_form_over_the_lowest_state_of_Al_here_eV": {"r²SCAN": 1.5, "PBEsol": 1.5, "RPBE": 1.4}, "main_hops": [{"hop": 1, "between_forms": ["E", "B"], "atoms_that_move_A": [["Al", 2.55]], "Al_at_the_top": {"height_A": 1.33, "neighbours_A": {"Mo": [2.31, 2.46, 2.51, 2.52, 2.61, 2.84, 2.93, 2.96]}, "next_atom_beyond_those_A": 3.43, "Voronoi_volume_A3": 15.3, "Bader_charge_e": 1.28}, "top_over_its_two_ends_eV": {"r²SCAN": [0.53, 1.27]}, "top_over_the_lowest_form_eV": {"r²SCAN": 1.28}}, {"hop": 2, "between_forms": ["F", "H"], "atoms_that_move_A": [["Mo", 1.75], ["Mo", 1.43], ["Mo", 0.91], ["Al", 0.84]], "Al_at_the_top": {"height_A": 0.99, "neighbours_A": {"Mo": [2.73, 2.73, 2.77, 2.77, 2.89, 2.96, 2.96, 3.0, 3.02, 3.07, 3.31, 3.31, 3.34, 3.39]}, "next_atom_beyond_those_A": 3.61, "Voronoi_volume_A3": 17.8, "Bader_charge_e": 0.86}, "top_over_its_two_ends_eV": {"r²SCAN": [0.5, 0.36]}, "top_over_the_lowest_form_eV": {"r²SCAN": 1.43}}, {"hop": 3, "between_forms": ["G", "D"], "atoms_that_move_A": [["Mo", 2.72], ["Al", 2.7]], "Al_at_the_top": {"height_A": 0.55, "neighbours_A": {"Mo": [2.39, 2.42, 2.53, 2.57, 2.64, 2.7, 2.88, 2.95]}, "next_atom_beyond_those_A": 3.13, "Voronoi_volume_A3": 15.2, "Bader_charge_e": 1.32}, "top_over_its_two_ends_eV": {"r²SCAN": [0.77, 1.68]}, "top_over_the_lowest_form_eV": {"r²SCAN": 1.74}}], "lowest_route_along_[1-10]": {"hops_in_a_repeat": 6, "repeat_A": {"[1-10]": 4.46, "[11-3]": 0.0}, "highest_hop": 3, "migration_barrier_eV": {"r²SCAN": 1.74, "PBEsol": 1.58, "RPBE": 1.53}}, "lowest_route_along_[11-3]": {"hops_in_a_repeat": 12, "repeat_A": {"[1-10]": 0.0, "[11-3]": 5.22}, "highest_hop": 2, "migration_barrier_eV": {"r²SCAN": 1.43, "PBEsol": 1.26, "RPBE": 1.25}}}], "result": {"in the perfect crystal": {"carried_in_r²SCAN_by": "Al in place of Mo, with one Mo vacancy", "activation_energy_eV": {"r²SCAN": 4.45, "PBEsol": 4.27, "RPBE": 3.99}}, "along [1-10]": {"carried_in_r²SCAN_by": "Al in place of Mo, with one Mo vacancy", "activation_energy_eV": {"r²SCAN": 3.21, "PBEsol": 3.08, "RPBE": 2.93}}, "along [11-3]": {"carried_in_r²SCAN_by": "Al as an interstitial, or on a site beside an interstitial Mo atom", "activation_energy_eV": {"r²SCAN": 2.93, "PBEsol": 2.76, "RPBE": 2.65}}, "segregation_energy_eV_negative_if_bound": {"r²SCAN": -0.19, "PBEsol": -0.07, "RPBE": -0.12}, "easiest_top_over_the_lowest_state_in_the_perfect_crystal_eV": {"r²SCAN": 2.74, "PBEsol": 2.69, "RPBE": 2.54}, "easiest_direction_less_the_perfect_crystal_eV": {"r²SCAN": -1.52, "PBEsol": -1.51, "RPBE": -1.33}, "agreement": "The methods agree on the sign. In r²SCAN, PBEsol and RPBE the activation energy is lower along the boundary. They span 0.19 eV, or 12% of the largest.", "with_the_segregation_energy_counted": {"about": "That difference plus the segregation energy is the change in the activation energy of the flux of Al, while it's dilute and in equilibrium with the perfect crystal. A strongly bound one soon fills its sites, and then gains less.", "easiest_direction_less_the_perfect_crystal_eV": {"r²SCAN": -1.71, "PBEsol": -1.58, "RPBE": -1.45}, "agreement": "The methods agree on the sign. In r²SCAN, PBEsol and RPBE that flux has a lower activation energy along the boundary. They span 0.26 eV, or 15% of the largest."}, "log10_rates": {"about": "The common logarithm of (kT/h) exp(−E/kT), per second, with that activation energy as E. The prefactor is assumed, and entropies and correlation are left out, so it may be off by a few powers of ten.", "at_100_C": {"easiest direction": {"r²SCAN": -26.7, "PBEsol": -24.4, "RPBE": -22.9, "spread": 3.8}, "perfect crystal": {"r²SCAN": -47.2, "PBEsol": -44.8, "RPBE": -41.0, "spread": 6.2}}, "at_400_C": {"easiest direction": {"r²SCAN": -8.8, "PBEsol": -7.5, "RPBE": -6.7, "spread": 2.1}, "perfect crystal": {"r²SCAN": -20.2, "PBEsol": -18.8, "RPBE": -16.7, "spread": 3.5}}}}, "structures": {"of": "Al as an interstitial, or on a site beside an interstitial Mo atom, at the boundary, relaxed in r²SCAN", "cell_A": [[8.9117, 5.225, 0.0], [-8.9117, 5.225, 0.0], [0.0, 0.0, 25.9668]], "boundary_at_z_A": 12.98, "symbols": "Mo Mo Mo Mo Mo Mo Mo Mo Mo Mo Mo Mo Mo Mo Mo Mo Mo Mo Mo Mo Mo Mo Mo Mo Mo Mo Mo Mo Mo Mo Mo Mo Mo Mo Mo Mo Mo Mo Mo Mo Mo Mo Mo Mo Mo Mo Mo Mo Mo Mo Mo Mo Mo Mo Mo Mo Mo Mo Mo Mo Mo Mo Mo Mo Mo Mo Mo Mo Mo Mo Mo Mo Mo Mo Mo Mo Mo Mo Mo Mo Mo Mo Mo Mo Mo Mo Mo Mo Mo Mo Mo Mo Mo Mo Mo Mo Mo Mo Mo Mo Mo Mo Mo Mo Mo Mo Mo Mo Mo Mo Mo Mo Mo Mo Mo Mo Mo Mo Mo Mo Mo Mo Mo Mo Mo Mo Mo Mo Mo Mo Mo Mo Mo Mo Mo Mo Mo Mo Mo Mo Mo Mo Mo Mo Mo Mo Mo Mo Mo Mo Mo Mo Al", "lowest_form_A": [[-4.46, 6.32, 0.65], [-2.23, 10.14, 0.96], [-4.46, 8.68, 1.87], [-4.46, 6.07, 24.1], [-2.23, 7.52, 25.01], [-4.46, 8.94, 25.31], [0.0, 1.1, 0.65], [2.23, 4.91, 0.96], [0.0, 3.46, 1.87], [0.0, 0.85, 24.1], [2.23, 2.3, 25.01], [0.0, 3.71, 25.31], [0.0, 6.32, 0.65], [2.23, 10.14, 0.96], [0.0, 8.68, 1.87], [0.0, 6.07, 24.1], [2.23, 7.52, 25.01], [0.0, 8.94, 25.31], [4.46, 6.32, 0.65], [6.68, 10.14, 0.96], [4.46, 8.68, 1.87], [4.46, 6.07, 24.1], [6.68, 7.52, 25.01], [4.46, 8.94, 25.31], [-2.23, 7.24, 2.44], [-4.45, 5.8, 3.13], [-2.23, 9.61, 3.77], [-4.45, 8.18, 4.47], [-2.22, 6.75, 5.12], [-4.44, 5.32, 5.78], [-2.23, 9.11, 6.46], [-4.44, 7.7, 7.12], [-2.21, 6.24, 7.82], [-4.45, 10.06, 8.47], [-2.21, 8.6, 9.18], [-4.39, 7.2, 9.77], [-2.23, 5.7, 10.59], [-4.46, 9.48, 11.01], [-2.26, 8.01, 12.54], [-4.54, 6.65, 12.3], [-4.44, 9.43, 13.57], [-2.25, 5.64, 14.08], [-4.43, 7.09, 14.84], [-2.22, 8.48, 15.46], [-4.44, 9.92, 16.16], [-2.23, 6.1, 16.81], [-4.44, 7.53, 17.51], [-2.23, 8.94, 18.17], [-4.45, 10.37, 18.84], [-2.22, 6.57, 19.51], [-4.45, 7.99, 20.18], [-2.23, 9.41, 20.85], [-4.45, 5.6, 21.5], [-2.23, 7.03, 22.2], [-4.46, 8.44, 22.83], [-2.23, 9.88, 23.53], [2.23, 2.02, 2.44], [-0.01, 0.57, 3.13], [2.23, 4.39, 3.76], [-0.01, 2.96, 4.47], [2.23, 1.53, 5.08], [-0.01, 0.09, 5.78], [2.23, 3.92, 6.46], [-0.01, 2.47, 7.11], [2.23, 1.06, 7.67], [-0.01, 4.83, 8.47], [2.23, 3.44, 9.16], [-0.06, 1.98, 9.77], [2.23, 0.72, 10.05], [0.0, 4.25, 11.01], [2.23, 2.85, 12.62], [0.09, 1.42, 12.3], [0.0, 4.2, 13.57], [2.23, 0.48, 14.46], [-0.01, 1.86, 14.84], [2.23, 3.28, 15.5], [-0.0, 4.69, 16.16], [2.23, 0.89, 16.91], [-0.0, 2.31, 17.52], [2.23, 3.73, 18.17], [0.0, 5.15, 18.84], [2.23, 1.35, 19.54], [-0.0, 2.76, 20.18], [2.23, 4.19, 20.86], [-0.0, 0.38, 21.5], [2.23, 1.81, 22.2], [-0.0, 3.21, 22.83], [2.23, 4.65, 23.52], [2.23, 7.24, 2.44], [0.0, 5.8, 3.14], [2.23, 9.61, 3.76], [-0.0, 8.18, 4.47], [2.23, 6.75, 5.12], [0.0, 5.32, 5.8], [2.23, 9.1, 6.46], [0.0, 7.68, 7.14], [2.23, 6.26, 7.83], [-0.03, 10.05, 8.42], [2.23, 8.63, 9.15], [0.01, 7.18, 9.79], [2.23, 5.71, 10.6], [-0.02, 9.45, 10.99], [2.23, 7.79, 12.74], [-0.05, 6.63, 12.3], [0.01, 9.42, 13.59], [2.24, 5.6, 14.11], [-0.02, 7.06, 14.84], [2.23, 8.44, 15.52], [-0.02, 9.9, 16.2], [2.23, 6.1, 16.82], [-0.0, 7.52, 17.5], [2.23, 8.94, 18.18], [-0.0, 10.37, 18.85], [2.23, 6.57, 19.51], [-0.0, 7.98, 20.18], [2.23, 9.41, 20.86], [-0.0, 5.6, 21.5], [2.23, 7.03, 22.2], [-0.0, 8.44, 22.83], [2.23, 9.88, 23.53], [6.68, 7.24, 2.44], [4.46, 5.8, 3.14], [6.69, 9.61, 3.76], [4.45, 8.18, 4.47], [6.68, 6.75, 5.12], [4.45, 5.32, 5.8], [6.68, 9.11, 6.46], [4.46, 7.68, 7.14], [6.67, 6.24, 7.82], [4.48, 10.05, 8.42], [6.67, 8.6, 9.18], [4.45, 7.18, 9.79], [6.69, 5.69, 10.59], [4.49, 9.45, 10.99], [6.74, 8.0, 12.54], [4.51, 6.63, 12.3], [4.46, 9.42, 13.59], [6.72, 5.64, 14.08], [4.49, 7.06, 14.84], [6.69, 8.48, 15.46], [4.48, 9.9, 16.2], [6.69, 6.1, 16.81], [4.47, 7.52, 17.5], [6.69, 8.94, 18.17], [4.47, 10.37, 18.85], [6.68, 6.56, 19.51], [4.46, 7.98, 20.18], [6.69, 9.41, 20.85], [4.46, 5.6, 21.49], [6.68, 7.03, 22.2], [4.46, 8.44, 22.83], [6.68, 9.88, 23.53], [2.23, -0.22, 12.18]], "top_of_the_easiest_route_A": [[-4.46, 6.32, 0.65], [-2.23, 10.14, 0.96], [-4.46, 8.68, 1.87], [-4.46, 6.07, 24.1], [-2.23, 7.52, 25.01], [-4.46, 8.94, 25.31], [0.0, 1.1, 0.65], [2.23, 4.91, 0.96], [0.0, 3.46, 1.87], [0.0, 0.85, 24.1], [2.23, 2.3, 25.01], [0.0, 3.71, 25.31], [0.0, 6.32, 0.65], [2.23, 10.14, 0.96], [0.0, 8.68, 1.87], [0.0, 6.07, 24.1], [2.23, 7.52, 25.01], [0.0, 8.94, 25.31], [4.46, 6.32, 0.65], [6.68, 10.14, 0.96], [4.46, 8.68, 1.87], [4.46, 6.07, 24.1], [6.68, 7.52, 25.01], [4.46, 8.94, 25.31], [-2.23, 7.27, 2.44], [-4.46, 5.83, 3.14], [-2.23, 9.66, 3.76], [-4.45, 8.23, 4.47], [-2.23, 6.82, 5.11], [-4.46, 5.4, 5.8], [-2.22, 9.2, 6.46], [-4.44, 7.78, 7.12], [-2.24, 6.36, 7.8], [-4.42, 10.19, 8.43], [-2.19, 8.73, 9.14], [-4.46, 7.35, 9.79], [-2.25, 5.9, 10.5], [-4.28, 9.72, 11.05], [-2.16, 8.22, 11.94], [-4.39, 6.78, 12.32], [-4.47, 9.3, 13.62], [-2.18, 5.43, 13.94], [-4.4, 6.86, 14.94], [-2.25, 8.33, 15.45], [-4.45, 9.79, 16.18], [-2.23, 5.96, 16.82], [-4.44, 7.4, 17.53], [-2.23, 8.83, 18.15], [-4.45, 10.27, 18.85], [-2.23, 6.47, 19.51], [-4.45, 7.91, 20.18], [-2.22, 9.35, 20.85], [-4.46, 5.55, 21.5], [-2.23, 6.99, 22.2], [-4.46, 8.4, 22.83], [-2.23, 9.85, 23.53], [2.23, 2.05, 2.44], [-0.0, 0.61, 3.13], [2.23, 4.43, 3.76], [-0.0, 3.01, 4.47], [2.23, 1.59, 5.11], [0.0, 0.17, 5.79], [2.23, 3.98, 6.43], [-0.01, 2.56, 7.12], [2.23, 1.14, 7.8], [-0.02, 4.96, 8.43], [2.23, 3.54, 9.02], [0.01, 2.13, 9.79], [2.23, 0.72, 10.56], [-0.16, 4.5, 11.05], [2.22, 2.29, 13.37], [-0.06, 1.55, 12.32], [0.01, 4.07, 13.62], [2.23, -0.05, 14.01], [-0.06, 1.63, 14.94], [2.23, 3.16, 15.7], [-0.01, 4.56, 16.18], [2.23, 0.71, 16.81], [-0.02, 2.18, 17.53], [2.23, 3.62, 18.21], [-0.01, 5.05, 18.85], [2.23, 1.25, 19.51], [-0.01, 2.68, 20.18], [2.23, 4.12, 20.86], [0.0, 0.32, 21.5], [2.23, 1.76, 22.2], [-0.0, 3.18, 22.83], [2.23, 4.63, 23.53], [2.23, 7.27, 2.44], [-0.0, 5.83, 3.13], [2.23, 9.66, 3.76], [0.0, 8.23, 4.47], [2.23, 6.82, 5.1], [-0.01, 5.4, 5.78], [2.23, 9.21, 6.46], [0.01, 7.79, 7.13], [2.23, 6.38, 7.77], [0.02, 10.18, 8.47], [2.23, 8.76, 9.16], [-0.01, 7.34, 9.79], [2.23, 5.98, 10.39], [0.02, 9.69, 11.11], [2.23, 8.27, 11.94], [0.06, 6.77, 12.33], [-0.06, 9.25, 13.62], [2.23, 3.71, 11.58], [-0.04, 6.89, 14.92], [2.23, 8.25, 15.46], [-0.01, 9.76, 16.17], [2.23, 6.0, 16.84], [-0.02, 7.41, 17.52], [2.23, 8.83, 18.16], [0.0, 10.27, 18.83], [2.23, 6.49, 19.51], [-0.0, 7.91, 20.18], [2.23, 9.34, 20.85], [0.0, 5.55, 21.49], [2.23, 6.99, 22.2], [-0.0, 8.4, 22.83], [2.23, 9.85, 23.53], [6.68, 7.27, 2.44], [4.46, 5.83, 3.13], [6.68, 9.66, 3.76], [4.45, 8.23, 4.47], [6.68, 6.82, 5.11], [4.46, 5.4, 5.78], [6.68, 9.2, 6.46], [4.45, 7.79, 7.12], [6.7, 6.36, 7.8], [4.45, 10.18, 8.47], [6.65, 8.73, 9.14], [4.47, 7.34, 9.79], [6.72, 5.9, 10.5], [4.45, 9.69, 11.11], [6.62, 8.22, 11.95], [4.41, 6.77, 12.33], [4.51, 9.25, 13.63], [6.64, 5.44, 13.94], [4.5, 6.89, 14.91], [6.7, 8.33, 15.45], [4.46, 9.77, 16.17], [6.68, 5.96, 16.82], [4.47, 7.41, 17.51], [6.69, 8.83, 18.15], [4.45, 10.27, 18.83], [6.68, 6.47, 19.51], [4.46, 7.91, 20.17], [6.68, 9.35, 20.85], [4.45, 5.55, 21.5], [6.68, 6.99, 22.2], [4.46, 8.4, 22.83], [6.68, 9.85, 23.53], [2.23, 5.62, 13.98]]}, "run_times": ["search for forms and paths on the learned potential PET-MAD, 38 runs (127 to 153 atoms): 2 to 2,615 s each on 8 vCPUs (AMD EPYC, Intel Xeon).", "search for forms and paths on the learned potential PET-MAD, 2 runs (151 to 153 atoms): 2,410 to 5,915 s each on 16 vCPUs (AMD EPYC).", "force constants on the learned potential PET-MAD, from which DFT's optimiser starts, 28 runs (151 to 153 atoms): 30 to 298 s each on 8 vCPUs (AMD EPYC, Intel Xeon).", "r²SCAN relaxations of forms, paths and saddles in the DFT code, 34 runs (151 to 153 atoms): 14 to 292 s each on one H100.", "r²SCAN single point, with a search for lower electronic states, in the DFT code, 34 runs (127 to 153 atoms): 33 to 52 s each on one H100.", "PBEsol stresses of the perfect crystal, for its lattice, in the DFT code (1 atoms): 5 s on 16 vCPUs (AMD EPYC).", "PBEsol single point, with a search for lower electronic states, in the DFT code, 12 runs (127 to 153 atoms): 20 to 32 s each on one H100.", "RPBE stresses of the perfect crystal, for its lattice, in the DFT code (1 atoms): 4 s on 16 vCPUs (AMD EPYC).", "RPBE single point, with a search for lower electronic states, in the DFT code, 12 runs (127 to 153 atoms): 17 to 28 s each on one H100.", "r²SCAN single point, with a search for lower electronic states, in the DFT code (152 atoms): 46 s on one H200.", "PBEsol single point, with a search for lower electronic states, in the DFT code (152 atoms): 27 s on one H200.", "RPBE single point, with a search for lower electronic states, in the DFT code (152 atoms): 24 s on one H200.", "r²SCAN relaxations of forms, paths and saddles in the DFT code, 17 runs (127 to 128 atoms): 147 to 1,316 s each on 8 vCPUs (AMD EPYC, AMD EPYC 9755, Intel Xeon).", "r²SCAN single point, with a search for lower electronic states, in the DFT code (128 atoms): 265 s on 16 vCPUs (AMD EPYC).", "PBEsol single point, with a search for lower electronic states, in the DFT code (128 atoms): 143 s on 16 vCPUs (AMD EPYC).", "RPBE single point, with a search for lower electronic states, in the DFT code (128 atoms): 108 s on 16 vCPUs (AMD EPYC)."]}